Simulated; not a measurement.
{"formula": "Ni8Si2B", "space_group": "C2/m", "property": "relaxed structure and formation energy", "method": {"name": "r²SCAN", "program": "dft", "known_error": "On alloys and other crystals with few anions or none in our tests, it missed measured formation enthalpies by 0.05 eV per atom and volumes by 1.5% on average. Its competing phases and elements may have used any of our builds. Put on one zero, their energies agreed within 0.13 meV per atom in nine of ten, but about one magnetic run in fifty ended in another state."}, "notes": ["A learned potential took the relaxation's first steps, and DFT finished it. No distortion of lower symmetry was looked for, except any that an order of spins or orbitals brings, so the crystal may be unstable against one.", "The hull is built from a list of measured and predicted phases of these elements, in the same method. Most of those were relaxed by a learned potential and then loosely by DFT, which in a few left the potential's cell as it was.", "In our tests the cohesive energies of 22 transition metals missed by 0.4 eV per atom on average, and a compound carries its elements' errors in proportion.", "The states at the Fermi level are averaged over about 0.1 eV.", "A label such as Ni1 counts that element's sites, in the structure's order.", "The formation energy is relative to ferromagnetic fcc Ni, diamond Si and α-rhombohedral B.", "Our list of phases has no other structure of this formula, so none was compared."], "values": {"formation_energy_eV_per_atom": -0.332, "energy_above_hull_meV_per_atom": 65, "cohesive_energy_eV_per_atom": 5.13, "band_gap_eV": 0.0, "states_at_fermi_level_per_eV_per_atom": 0.59, "unenhanced_sommerfeld_coefficient_mJ_per_K2_per_mol_of_atoms": 1.38, "density_g_per_cm3": 7.91, "volume_Å3_per_atom": 10.24, "magnetic_order": "none", "dimensions_of_bonding": 3, "is_polar": false, "nearest_neighbours_Å": {"Ni–B": 1.99, "Ni–Si": 2.24}, "neighbours": {"Ni1": "1 B at 2.00 Å, 2 Si at 2.36 Å and 7 Ni at 2.38 to 2.55 Å", "Ni2": "1 B at 1.99 Å, 3 Si (2 at 2.32 and 1 at 2.38 Å) and 7 Ni at 2.43 to 2.56 Å", "Ni3": "4 Si (1 at 2.24, 2 at 2.41 and 1 at 2.70 Å) and 10 Ni at 2.43 to 2.90 Å", "Ni4": "2 B at 2.22 Å, 2 Si at 2.24 and 2.78 Å and 8 Ni at 2.38 to 2.90 Å", "Si": "11 Ni (9 at 2.24 to 2.41 and 2 at 2.70 to 2.78 Å)", "B": "8 Ni (2 at 1.99, 2 at 2.00 and 4 at 2.22 Å) [BNi₈ cube]"}, "shortest_distances_of_other_pairs_Å": {"Si–Si": 3.42}, "lowest_mixture_of_other_formulas": [{"formula": "Ni3Si", "space_group": "Pm-3m", "share_of_atoms": 0.485, "formation_energy_eV_per_atom": -0.437, "structure_is_from": "the Materials Project"}, {"formula": "Ni6Si2B", "space_group": "P-62m", "share_of_atoms": 0.273, "formation_energy_eV_per_atom": -0.465, "structure_is_from": "the Materials Project"}, {"formula": "Ni3B", "space_group": "Pnma", "share_of_atoms": 0.242, "formation_energy_eV_per_atom": -0.241, "structure_is_from": "the Materials Project"}], "energy_above_that_mixture_meV_per_atom": 65}, "structure": {"cell": {"a": 13.121, "b": 3.741, "c": 4.877, "beta": 109.76}, "sites": [["Ni", "4i", 0.1, 0, 0.4139], ["Ni", "4i", 0.145, 0, 0.9521], ["Ni", "4i", 0.2918, 0, 0.7147], ["Ni", "4i", 0.4857, 0, 0.228], ["Si", "4i", 0.3246, 0, 0.2924], ["B", "2a", 0, 0, 0]], "relaxed_in": "r²SCAN", "before_relaxation": {"source": "a calculated one from the Alexandria database", "space_group": "C2/m", "cell": {"a": 13.194, "b": 3.788, "c": 4.944, "beta": 109.79}, "sites": [["Ni", "4i", 0.0993, 0, 0.4147], ["Ni", "4i", 0.1453, 0, 0.9511], ["Ni", "4i", 0.2933, 0, 0.7166], ["Ni", "4i", 0.4848, 0, 0.2259], ["Si", "4i", 0.3238, 0, 0.2935], ["B", "2a", 0, 0, 0]]}}, "notes_on_the_results": {"notes": ["The relaxed crystal is itself among the listed phases, one from Alexandria.", "No lower state came from starting with parallel or opposed spins."]}, "run_times": {"relaxation_and_ground_state": ["The learned potential PET-OMat, first guess at the structure, which DFT may not use (11 atoms): 10 s on 4 vCPUs (AMD EPYC).", "r²SCAN single point, 2 runs (11 atoms): 12 s (315 k-points, light settings) and 13 s (80 k-points, spin-polarised) on 4 vCPUs (AMD EPYC).", "r²SCAN single point, 12 runs (11 atoms): from 8 s (315 k-points, spin-polarised, light settings) to 13 s (800 k-points) on 16 vCPUs (AMD EPYC), summing to 1.9 min.", "r²SCAN relaxation (11 atoms, 320 k-points, 6 steps): 13 s on 16 vCPUs (AMD EPYC).", "r²SCAN single point with band energies (11 atoms, 384 k-points, bands at 524 k-points): 17 s on 16 vCPUs (AMD EPYC).", "Together these used 41 vCPU-minutes."]}}